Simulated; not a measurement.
{"formula": "LaMnRuGe2", "space_group": "I-4m2", "property": "optical response and colour of a metal", "method": {"name": "r²SCAN", "program": "dft", "known_error": "In our tests on 21 metals, its reflectance near 633 nm missed the measured one by 4 percentage points in the median, but by 19 to 28 in copper, TiN and AuAl₂, and in an earlier test by 38 in VN."}, "notes": ["The spectrum is that of independent particles, without local fields or spin–orbit coupling. The free electrons' damping isn't calculated, but taken as 0.1 eV. The transitions between bands are smeared by 0.1 eV, and their lifetimes, which would smooth peaks and dips, are left out.", "A reflectance is a flat surface's at normal incidence, and the colour is that of its mirror reflection in daylight. They and ε are means over polarisations. The film is free-standing and has that mean ε, and the sunlight is AM1.5G. The sphere is far smaller than the wavelength, and a value for a range is a mean over photon energy.", "These are the figures of the magnetic order that is given, and can change much with that order. The plasma energy and colour can be far off if the moments are false. r²SCAN misplaces the f levels of La, so the transitions from or to them are unreliable.", "The lowest plasmon is taken as the first energy at which ε₁ rises through zero with an ε₂ under 2, or under 5 if that zero is sharp. The strongest peak of energy loss can lie far higher. Over 8 eV ε₁ often grazes zero, so the plasmon can be many eV wide, and another zero could have counted. Its energy hasn't been tested against measurement.", "The remaining notes are on the crystal's structure and ground state.", "r²SCAN can give a metal moments that are too large, or that the real one lacks, and can choose the wrong order."], "values": {"unscreened_plasma_energy_of_free_electrons_eV": 3.23, "least_unscreened_plasma_energy_over_polarisations_eV": 2.98, "polarisation_of_plasmon_and_onset": "along c", "lowest_plasmon_eV": 15.25, "interband_onset_eV": null, "reflectance_percent": {"450 nm": 46, "550 nm": 49, "633 nm": 50, "650 nm": 51}, "permittivity_at_633_nm": {"ε1": 3.4, "ε2": 18}, "interband_ε2": {"0.5 eV": 9.7, "0.75 eV": 18, "1 eV": 29, "1.25 eV": 23, "1.5 eV": 20, "2 eV": 18, "3 eV": 13, "5 eV": 8.7}, "colour_CIELAB": {"L*": 75, "a*": -1, "b*": 3, "C*": 4}, "sunlight_absorbed_by_an_opaque_piece_percent": 50, "daylight_through_a_10_nm_film_percent": 26, "width_of_hyperbolic_range_eV": 0.0, "absorption_of_a_small_sphere_in_water_um2_per_um3": {"400 to 700 nm": 15, "700 to 1350 nm": 4.6}, "mean_interband_ε2_from_800_to_2500_nm": 21}, "structure": {"cell": {"a": 4.141, "c": 10.987}, "sites": [["La", "2a", 0, 0, 0], ["Mn", "2c", 0, 0.5, 0.25], ["Ru", "2d", 0, 0.5, 0.75], ["Ge", "4e", 0, 0, 0.3752]], "relaxed_in": "r²SCAN", "starting_structure": "a calculated one from the Open Quantum Materials Database"}, "ground_state": {"method": "r²SCAN", "program": "dft", "energy_above_hull_meV_per_atom": 17, "magnetic_order": "ferromagnetic"}, "notes_on_the_results": {"notes": ["The free electrons' plasma energy is 3.23 eV (3.0 across c and 3.7 along c). The plasmon is given for light polarised along c, where the crystal conducts best. That polarisation's ε₁ first rises through zero at 0.70 eV, but with an ε₂ of 16 that is too damped to count as a plasmon. The lowest zero that is sharp, or has little loss, is the plasmon at 15.25 eV.", "Up to 8 eV, the mean ε₂ of the transitions between bands has a local peak of 30 at 1.1 eV. For light polarised along c, the ε₂ of the transitions between bands is already over 1 at 0.3 eV, the lowest energy that is looked at, so no onset is given. A clear window, in which it stays under 1 just above the plasmon, is looked for only where the plasmon lies under 5 eV.", "At 633 nm, depending on the polarisation, it reflects 51% across c and 47% along c, a contrast of 4 points.", "The absorption of a small sphere of it in water has no strong, clear peak between 0.5 and 5 eV, but rises to 52 μm² per μm³ by 5 eV. The sphere's plasmon needs ε₁ near −3.5 and a small ε₂.", "From 4.57 eV to 6.09 eV, ε₁ is negative for one polarisation and positive for another, and that is the widest of several such stretches. But to count as hyperbolic it has to be larger in size than ε₂ in both, and no such range is 0.05 eV wide. Within that stretch it comes nearest at 4.76 eV, where ε is 1.9 + 8.9i across c and −2.4 + 11i along c."]}, "run_times": {"this_property": ["r²SCAN single point with independent-particle optics (5 atoms, 1,152 k-points, 288-point k-mesh for the optics, 87 bands, k·p interpolation between the k-points, spin-polarised): 1.7 min on 4 vCPUs (AMD EPYC)."]}}